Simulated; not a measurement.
{"fragment": "Ni(EtCp)", "formula": "NiC7H9", "abbreviations": {"EtCp": "ethylcyclopentadienyl, C7H9"}, "face": "NiSi₂(111)", "about": "Part of a network of reactions for the thermal atomic layer deposition of NiSi2 on itself. The slab was cut from the crystal at rev-vdW-DF2's lattice (a = 5.437 Å), and is 10.9 Å thick, with its lowest 50% of atoms held and Si outermost. In rev-vdW-DF2 it had the lowest surface energy of 18 endings of 9 low-index faces that aren't polar, each in its smallest cell, at chemical potentials midway between those of the film's equilibria with its two neighbouring solids. In rev-vdW-DF2's tests of this slab with Cl, CO and an adatom, a finer k-mesh than the energies' moved an energy of adsorption by up to 0.02 eV (2.5%), a wider cell (where the site was the same) by 0.009 eV (1.1%), and more held layers by 0.01 eV (1.2%), where the percentages are of those energies' mean size.", "method": "Plane-wave PAW DFT. rev-vdW-DF2 made the structures and vibrations, from starts that learned potentials proposed, and r²SCAN+rVV10, optB88-vdW and RPBE are single points on those structures. optB88-vdW is close kin to rev-vdW-DF2, so their agreement shows little, and RPBE has no dispersion, so it binds large fragments too weakly. A star marks what is adsorbed. Each fragment is alone in its cell on a clean face, where a film that grows is crowded and rough. Energies are electronic, with no zero-point energy unless they say so. The slab is Ni36Si72, with its lowest 54 atoms held, in a cell of 1.15 nm² by 30 Å, with a dipole correction. Its k-mesh is 2×2 shifted for structures and 3×3 shifted for energies, which are extrapolated from a Gaussian smearing of 0.2 eV. Each energy had a search for lower electronic states. rev-vdW-DF2's also tested for a magnet, and the other methods have spin only where it found one. Free molecules and solids were relaxed in rev-vdW-DF2 too, in cells and meshes of their own, and each method has one cutoff for them and the slab. Atoms count as bonded within 1.22 times the sum of their covalent radii plus 0.1 Å, and hollows of different stacking aren't told apart. Wavenumbers are with the slab held still, so by the reduced mass the stretch of a bond to one of its atoms is too low, by up to about half where that atom is much the lighter.", "search": "The learned potential PET-MAD relaxed 112 starts, which were made by docking it at random sites. It then tried 96 changes to the lowest. Another learned potential relaxed 144 more starts. DFT relaxed 5 of the proposed structures.", "known_errors": ["Against 9 binding energies of H, O and small molecules on Ru, Rh and Ir, derived from measurements, the mean absolute error was 0.33 eV (29% of the mean size) in rev-vdW-DF2, 0.49 (43%) in r²SCAN+rVV10, 0.33 (29%) in optB88-vdW and 0.29 (25%) in RPBE. In rev-vdW-DF2, all of them were too strong. RPBE's error is mostly that of NH₃ and two alkanes, which it binds too weakly or not at all. In rev-vdW-DF2, 7 differences between them of over 0.2 eV (0.61 on average) were 25% off, and 100% had the right sign. So rev-vdW-DF2 missed our pass mark (0.2 eV and 25%, with differences under 50% off and 85% right in sign). Trends between faces are barely tested. No measured case had a halogen, a precursor or a large ligand, or was on Mo or a compound.", "In all 26 whole reactions that were checked against tabulated enthalpies (of metal halides, carbonyls and RuO₄), all four methods put the way from the gaseous precursor to the film too far uphill, by a mean 1.6 to 1.9 eV a molecule (47% to 57% of the mean size). Their spread doesn't show this error, and how it's shared among the steps is unknown.", "A random 75 early fragments were searched again, about three times as hard and from another seed. In rev-vdW-DF2 that found a state over 0.1 eV lower (3% of a mean formation energy) in 6 of them, by at most 0.8 eV. The larger ones among them had had about 50 to 65 starts on PET-MAD, where later ones have 112."], "first_starts_that_became_something_else_on_PET-MAD": {"NiH(cyclo[C(CH2CH3)CHCCHCH])*": 1}, "formation_energy_eV": {"reaction": "Ni(solid) + 7 CH4(g) → Ni(EtCp)* + 9.5 H2(g)", "rev-vdW-DF2": 5.55, "r²SCAN+rVV10": 6.34, "optB88-vdW": 5.53, "RPBE": 7.45, "range": "1.92 eV, 31% of their mean size (0.81 eV without RPBE)", "signs": "agree"}, "in_rev-vdW-DF2": {"bonded": "Ni to 3 Ni and 4 Si; C to 1 Si", "bonds_to_the_slab_Å": {"Ni1–Si(s)": [2.27, 2.3, 2.3, 2.41], "Ni1–Ni(s)": [2.59, 2.64, 2.65], "C14–Si(s)": [2.0]}, "own_bonds_Å": {"C2–C6": 1.53, "C6–C9": 1.5, "Ni1–C10": 2.25, "C9–C10": 1.46, "Ni1–C12": 2.12, "C10–C12": 1.41, "C12–C14": 1.5, "C9–C16": 1.37, "C14–C16": 1.47}, "bader_charge_e": -0.66, "bader_charges_e": {"Ni1": -0.12, "C2": 0.03, "C6": 0.05, "C9": -0.01, "C10": -0.1, "C12": -0.12, "C14": -0.51, "C16": -0.06}, "work_function_eV": {"clean": 4.74, "with_it": 4.22}, "d_band_centre_of_the_bonded_atoms_when_clean_eV": -2.67, "largest_move_of_a_slab_atom_Å": 0.18, "poses_and_their_eV_above_it_on_the_structures_mesh": [["Ni to 3 Ni and 4 Si; C to 1 Si", 0.0], ["Ni to 3 Ni and 4 Si; C to 1 Si", 0.04], ["Ni to 1 Ni and 3 Si", 0.07], ["Ni to 3 Ni and 4 Si; C to 1 Si", 0.1]], "structure_Å": "Ni1 0.00 0.00 0.67; C2 -3.62 -2.71 3.69; H3 -3.72 -3.78 3.94; H4 -4.32 -2.51 2.87; H5 -3.93 -2.12 4.56; C6 -2.18 -2.38 3.28; H7 -1.49 -2.67 4.09; H8 -1.89 -3.01 2.42; C9 -1.94 -0.95 2.92; C10 -0.61 -0.38 2.80; H11 0.29 -0.84 3.20; C12 -0.73 0.97 2.42; H13 0.01 1.76 2.57; C14 -2.18 1.24 2.16; H15 -2.59 2.22 2.44; C16 -2.86 0.01 2.59; H17 -3.94 -0.12 2.55; Si(s) -0.05 0.03 -1.59; Ni(s) 1.87 -1.09 -0.75; Ni(s) -0.07 2.23 -0.74; Ni(s) -1.97 -1.06 -0.75; Si(s) -0.06 -2.22 0.05; Si(s) -2.05 1.16 0.17; Si(s) 1.90 1.14 0.07"}, "run_times": ["a search for a fragment's poses with the learned potential PET-MAD (125 atoms): 785 s on 16 vCPUs (AMD EPYC).", "relaxations with a learned potential, and not DFT (125 atoms): 24 s on one shared H100.", "rev-vdW-DF2 relaxation of a slab, 6 runs (108 to 125 atoms): 33 to 1,165 s each on 16 vCPUs (AMD EPYC, Intel Xeon).", "rev-vdW-DF2 single point on a slab, with a search for lower electronic states, 3 runs (108 to 125 atoms): 26 to 391 s each on 16 vCPUs (AMD EPYC).", "r²SCAN+rVV10 single point on a slab, with a search for lower electronic states, 2 runs (108 to 125 atoms): 154 to 578 s each on 16 vCPUs (AMD EPYC, Intel Xeon).", "optB88-vdW single point on a slab, with a search for lower electronic states, 2 runs (108 to 125 atoms): 47 to 65 s each on 16 vCPUs (AMD EPYC).", "RPBE single point on a slab, with a search for lower electronic states, 2 runs (108 to 125 atoms): 34 to 181 s each on 16 vCPUs (AMD EPYC, Intel Xeon).", "rev-vdW-DF2 force constants of an adsorbate by finite differences in the DFT code, 3 runs (125 atoms): 591 to 1,044 s each on 16 vCPUs (AMD EPYC, Intel Xeon)."]}